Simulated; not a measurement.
{"formula": "Na2MnCl5", "space_group": "Cmcm", "property": "band gap", "method": {"name": "HSE06, without phonons or spin–orbit coupling", "program": "dft", "known_error": "In our tests on 44 magnetic insulators of 3d metals, HSE06 missed the measured gap, mostly an edge of absorption, by 0.7 eV on average, and was usually too wide."}, "notes": ["Whether the gap is direct is judged in the zone of the magnetic cell, which is twice as large as the crystal's primitive cell and folds its bands.", "The remaining notes are on the crystal's structure and ground state.", "r²SCAN+U+rVV10 can choose the wrong magnetic order, or give one to a crystal that really has none."], "values": {"band_gap_eV": 2.39, "gap_type": "direct", "least_direct_gap_eV": 2.39, "sizes_of_the_largest_moments_within_atomic_spheres_μB": {"Mn": 3.73}}, "structure": {"cell": {"a": 5.394, "b": 12.545, "c": 12.092}, "sites": [["Na", "8f", 0, 0.1633, 0.0771], ["Mn", "4c", 0, 0.8145, 0.25], ["Cl", "4c", 0, 0.3, 0.25], ["Cl", "8f", 0, 0.0561, 0.6188], ["Cl", "8f", 0, 0.3146, 0.61]], "relaxed_in": "r²SCAN+U+rVV10 (U = 1.7 eV on Mn)", "starting_structure": "a calculated one from the Alexandria database"}, "ground_state": {"method": "r²SCAN+U+rVV10", "program": "dft", "energy_above_hull_meV_per_atom": 36, "band_gap_eV": 1.33, "magnetic_order": "antiferromagnetic"}, "run_times": {"this_property": ["HSE06 single point with band energies (32 atoms, 12 k-points, bands at 9 k-points, spin-polarised): 1.9 min on 32 vCPUs (Intel Xeon)."]}}